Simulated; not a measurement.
{"formula": "RbLi2ScSb2", "space_group": "P-3m1", "property": "refractive index and optical absorption", "method": {"name": "r²SCAN+rVV10 by independent particles, moved to HSE06's gap, without excitons, local fields, phonons or spin–orbit coupling", "program": "dft", "known_error": "In our tests on 54 crystals with direct gaps over 1.2 eV, it missed the refractive index measured below the gap by 3% on average, while Abbe numbers were about a quarter too high, and absorption near the edge was often only half the measured."}, "notes": ["If p, d or f levels of Sb form a band edge, spin–orbit coupling mixes them, which can brighten a weak or forbidden transition, though not one that parity forbids.", "The remaining notes are on the crystal's structure and ground state.", "Without spin–orbit coupling, a narrow gap in r²SCAN+rVV10 of a compound of Sb, Te, Hg or Tl can be too wide as well as too narrow.", "With spin–orbit coupling a gap in r²SCAN+rVV10 is usually too narrow, so it needn't be nearer the real one than the gap without."], "caution": "Some of these results are doubtful; see the notes after them.", "structure": {"cell": {"a": 4.611, "c": 8.68}, "sites": [["Rb", "1a", 0, 0, 0], ["Li", "2d", "1/3", "2/3", 0.3301], ["Sc", "1b", 0, 0, 0.5], ["Sb", "2d", "1/3", "2/3", 0.6861]], "relaxed_in": "r²SCAN+rVV10", "starting_structure": "a calculated one, made by putting other elements into a structure from the Materials Project or the Crystallography Open Database and relaxing it with the learned potential PET-OMat"}, "values": {"refractive_index_at_long_wavelengths": 3.32, "electronic_permittivity": 11.0, "refractive_index_at_589_nm": 3.08, "refractive_index_at_589_nm_by_polarisation": {"across c": 3.24, "along c": 2.8}, "birefringence_at_long_wavelengths": 0.553, "birefringence_at_589_nm": 0.439, "abbe_number": null, "onset_of_direct_absorption_at_1_per_μm_eV": 1.14, "onset_above_band_gap_eV": 0.18, "onset_of_direct_absorption_at_10_per_μm_eV": 1.26, "direct_absorption_at_589_nm_per_μm": 32, "efficiency_of_an_ideal_solar_cell_0.5_μm_thick_by_direct_absorption_percent": 26.5}, "ground_state": {"method": "r²SCAN+rVV10", "program": "dft", "energy_above_hull_meV_per_atom": 37, "magnetic_order": "none"}, "notes_on_the_results": {"notes": ["Every transition is moved up by 0.37 eV, which makes the least direct gap 1.08 eV, as in HSE06. The band gap in HSE06 is 0.96 eV, and without phonons nothing is absorbed between the two.", "The transition across r²SCAN+rVV10's least direct gap, at Γ, is weak: its Kane energy 2|p|²/m is 0.03 eV, as a mean over polarisations (0.05 across c and 0.00 along c). That is summed over the 2 transitions within about 0.03 eV of the lowest. The first transition at that point whose mean Kane energy is 1 eV or more lies 0.06 eV higher.", "The polarisations' onsets lie close together: their spread, from where one reaches 1 per μm to where all do, is 0.07 eV.", "Up to 8 eV, the mean ε₂, smoothed by 0.1 eV, has peaks of 10 at 1.7 eV, 12 at 3.1 eV, 8.3 at 5.3 eV and 6.5 at 6.0 eV.", "Light of 589 nm lies above the direct gap, so the index there is the real part of a complex one, which we haven't tested and which can change fast with the wavelength. The mean index doesn't rise from 656 nm to 486, where it is 3.26 and 3.10, so it has no Abbe number.", "Sunlight (AM1.5G) offers 50.6 mA/cm² above the band gap of 0.96 eV, of which a film 500 nm thick on a mirror, with no reflection at its front, absorbs 43.2 by direct transitions. With only the radiative loss of a perfect absorber with that gap, a film's efficiency would be 26.5%.", "Spin–orbit coupling, which is left out, narrows the least direct gap by 0.22 eV, and may move the onsets by as much.", "The onsets share the error of HSE06's gap. In our tests on 27 semiconductors to which it gave under 1 eV, HSE06 missed the measured gap by 0.2 eV on average."]}, "run_times": {"this_property": ["HSE06 single point with band energies (6 atoms, 108 k-points, bands at 4 k-points): 8 s on 16 vCPUs (AMD EPYC).", "r²SCAN+rVV10 single point with independent-particle optics (6 atoms, 243 k-points, 63 bands, k·p interpolation between the k-points): 31 s on 4 vCPUs (Intel Xeon).", "r²SCAN+rVV10 single point with independent-particle optics (6 atoms, 243 k-points, 1 k-point for the optics, 15 empty bands): 17 s on 4 vCPUs (Intel Xeon).", "Together these used 5.3 vCPU-minutes."]}}